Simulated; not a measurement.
{"formula": "LuMo2O7F", "space_group": "P2/c", "property": "electric field gradients and quadrupole couplings", "method": {"name": "r²SCAN", "program": "dft", "known_error": "In our tests on 74 crystals, 83 quadrupole couplings of various elements lay typically 10% from the measured ones, and within 25% four times in five, though small ones can be far off."}, "notes": ["The gradients are for atoms at rest. Vzz is the tensor's principal value of largest size. A coupling is the size of eQVzz/h, for the isotope's tabulated quadrupole moment Q (Stone, IAEA, INDC(NDS)-0833, 2021). A site's number counts its element's sites in the structure's order.", "Spin–orbit coupling is left out, which can move the gradients at and beside Lu. In our tests it moved some heavy elements' by next to nothing, and Bi's in Bi₂Se₃ by over half.", "The remaining notes are on the crystal's structure and ground state.", "In a wide-gap oxide of Ti, V, Nb, Ta, Mo or W, the gap in r²SCAN is typically 0 to 15% below the measured edge of absorption, by our tests."], "caution": "Some of these results are doubtful; see the notes after them.", "values": {"sites": {"Lu": {"Vzz_1e21_V_per_m2": -8.09, "asymmetry": 0.29, "isotope": "175Lu", "quadrupole_coupling_size_MHz": 683, "highest_NQR_line_MHz": 145}, "Mo": {"Vzz_1e21_V_per_m2": 11.2, "asymmetry": 0.87, "isotope": "95Mo", "quadrupole_coupling_size_MHz": 5.97, "highest_NQR_line_MHz": 1.61}, "O1": {"Vzz_1e21_V_per_m2": 6.98, "asymmetry": 0.3, "Vzz_axis": "at 22° to its shortest bond (to Mo)", "isotope": "17O", "quadrupole_coupling_size_MHz": 4.32, "highest_NQR_line_MHz": 1.27}, "O2": {"Vzz_1e21_V_per_m2": -4.06, "asymmetry": 0.57, "Vzz_axis": "at 85° to its shortest bond (to Mo)", "isotope": "17O", "quadrupole_coupling_size_MHz": 2.51, "highest_NQR_line_MHz": 0.713}, "O3": {"Vzz_1e21_V_per_m2": -3.21, "asymmetry": 0.74, "Vzz_axis": "along a", "isotope": "17O", "quadrupole_coupling_size_MHz": 1.99, "highest_NQR_line_MHz": 0.549}, "O4": {"Vzz_1e21_V_per_m2": -2.2, "asymmetry": 0.23, "Vzz_axis": "at 84° to its shortest bond (to Mo)", "isotope": "17O", "quadrupole_coupling_size_MHz": 1.36, "highest_NQR_line_MHz": 0.404}, "F": {"Vzz_1e21_V_per_m2": 4.06, "asymmetry": 0.03}}}, "structure": {"cell": {"a": 4.217, "b": 6.488, "c": 11.307, "beta": 90.44}, "sites": [["Lu", "2e", 0, 0.2064, 0.25], ["Mo", "4g", 0.0981, 0.3263, 0.5938], ["O", "2e", 0, 0.5613, 0.25], ["O", "4g", 0.0007, 0.3488, 0.0664], ["O", "4g", 0.0173, 0.071, 0.6294], ["O", "4g", 0.4979, 0.3392, 0.9033], ["F", "2f", 0.5, 0.206, 0.25]], "relaxed_in": "r²SCAN", "starting_structure": "a guess, made by putting other elements into another crystal's structure, and relaxing or resizing it with learned potentials"}, "ground_state": {"method": "r²SCAN", "program": "dft", "energy_above_hull_meV_per_atom": 0, "magnetic_order": "none"}, "notes_on_the_results": {"notes": ["By Löwdin's projections, O1's p orbital along the axis of Vzz holds 1.52 electrons, and the two across it 1.71 each on average; O2's p orbital along the axis of Vzz holds 1.71 electrons, and the two across it 1.60 each on average; O3's p orbital along the axis of Vzz holds 1.64 electrons, and the two across it 1.55 each on average. These counts move charge from anions to cations, so they compare only between sites with like neighbours, and to about 0.03 electron. In our tests an imbalance of under 0.2 electron followed the gradient poorly.", "Where the asymmetry is near 1, Vzz's sign and axis say little."]}, "run_times": {"this_property": ["r²SCAN single point with electric field gradients (22 atoms, 120 k-points): 8 s on 16 vCPUs (AMD EPYC).", "r²SCAN single point (22 atoms, 120 k-points): 22 s on 16 vCPUs (Intel Xeon).", "Together these used 8.0 vCPU-minutes."]}}